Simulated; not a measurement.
{"formula": "Li3AtCl2", "space_group": "Imm2", "property": "spin–orbit splittings at the band edges", "method": {"name": "r²SCAN with spin–orbit coupling", "program": "dft", "known_error": "In our tests on 11 semiconductors with no atom heavier than tellurium, r²SCAN's split-off energies were typically 5% under the measured ones (in Carrier and Wei, arXiv:cond-mat/0403409), while its gaps are usually too narrow, and its spin splittings have had only one test against measurement (Sakano et al., arXiv:1205.3005)."}, "notes": ["The bands, and so the gap, were made self-consistent with spin–orbit coupling, with no atom moved.", "Coordinates of k are in the reciprocal axes of the conventional cell.", "The remaining notes are on the crystal's structure and ground state.", "Nearly all the compounds of At from which the hull is built are copies of like elements' compounds, so a missing competing phase is likelier than usual.", "Spin–orbit coupling, left out unless a result names it, is strong in At. In our r²SCAN tests it raised four astatides' formation energies by 0.2 eV per At atom, lowered KAtF₄'s by as much, and narrowed the astatides' gaps by up to 0.9 eV.", "The gap in r²SCAN is typically 20 to 30% too narrow, by our tests.", "With spin–orbit coupling a gap in r²SCAN is usually too narrow, so it needn't be nearer the real one than the gap without."], "values": {"r²SCAN_gap_without_the_coupling_eV": 3.86, "r²SCAN_gap_with_the_coupling_eV": 3.42, "valence_top_at": "Γ", "conduction_bottom_at": "Γ", "valence_spin_splitting_meV": 3, "valence_spin_splitting_coefficient_α_eV_Å": 0.19, "conduction_spin_splitting_meV": 0, "conduction_spin_splitting_coefficient_α_eV_Å": "under 0.05"}, "structure": {"cell": {"a": 4.221, "b": 12.636, "c": 5.607}, "sites": [["Li", "2a", 0, 0, 0], ["Li", "4d", 0, 0.3096, 0.1235], ["At", "2b", 0, 0.5, 0.8384], ["Cl", "4d", 0, 0.1743, 0.8309]], "relaxed_in": "r²SCAN", "starting_structure": "a guess, made by putting other elements into another crystal's structure, with its cell estimated from like compounds, by learned potentials and a fit to DFT's volumes"}, "ground_state": {"method": "r²SCAN", "program": "dft", "energy_above_hull_meV_per_atom": 30, "magnetic_order": "none"}, "notes_on_the_results": {"notes": ["Without the coupling, the valence edge at the zone-boundary point k = (0, 1, 0) has three levels within 1.53 eV. With it, the second pair of levels there lies 1.11 eV lower than the first, and the third 3.21 eV lower. The closest fit to one threefold level has a split-off energy of 2.43 eV. That doesn't count as a value, since levels so far apart may be unrelated, and fit by chance.", "Without the coupling, the conduction edge isn't a threefold level that lies clear of the other bands, so it gets no split-off energy.", "Spins at the valence edge: the band's two branches lie 2.9 meV apart. The edge lies 0.008 Å⁻¹ from Γ, where time reversal makes them meet, and under 1 meV higher than the band there. Near Γ they part by 2αk, with a linear coefficient α of 0.19 eV Å along [1 0 0] and next to nothing across it. The spins keep mostly to one axis, along [0 1 0]. Their component along it makes up 100% of their squared length, with each direction of k weighted by its splitting squared. Rashba's pattern makes up 46% of the spins' squared length, with the same weights.", "Spins at the conduction edge: the band's two branches lie within 1 meV of each other. Near Γ they have no splitting that is linear in k, or one with a coefficient under 0.05 eV Å. The fit gives about 0.007, which is too small to be resolved here."]}, "run_times": {"this_property": ["r²SCAN+SOC single point with band energies (6 atoms, 64 k-points, with a search for the band edges over many further k-points): 56 s on 16 vCPUs (Intel Xeon)."]}}